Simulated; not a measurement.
{"formula": "MgNi9In2", "space_group": "R-3m", "property": "electric field gradients and quadrupole couplings", "method": {"name": "r²SCAN", "program": "our DFT code", "known_error": "In our tests on 74 crystals, none a known magnet or with a U, 83 quadrupole couplings lay typically 10% from the measured ones, but small ones can be far off, and in four salts with nearly degenerate d orbitals Fe's Mössbauer splittings were mostly 1.6 to 3 times too large."}, "notes": ["The gradients are for atoms at rest. Vzz is the tensor's principal value of largest size. A coupling is the size of eQVzz/h, for the isotope's tabulated quadrupole moment Q (Stone, IAEA, INDC(NDS)-0833, 2021). A site's number counts its element's sites in the structure's order.", "Spin–orbit coupling is left out, which can move the gradients at and beside In. In our tests it moved some heavy elements' by next to nothing, and Bi's in Bi₂Se₃ by over half.", "The gradients are those of the magnetic state, whose order, uneven filling of the orbitals or slight distortion can give a site a gradient or an asymmetry that the structure's symmetry forbids. Where it makes a site's atoms differ, the largest is given. An NQR line leaves out the hyperfine field of that order, which would split it.", "The remaining notes are on the crystal's structure and ground state.", "r²SCAN can give a metal moments that are too large, or that the real one lacks, and can choose the wrong order."], "caution": "Some of these results are doubtful; see the notes after them.", "structure": {"cell": {"a": 4.779, "c": 23.586}, "sites": [["Mg", "3a", 0, 0, 0], ["Ni", "3b", 0, 0, 0.5], ["Ni", "6c", 0, 0, 0.3339], ["Ni", "18h", 0.1654, 0.8346, 0.2507], ["In", "6c", 0, 0, 0.1385]], "relaxed_in": "r²SCAN", "starting_structure": "a calculated one from the Alexandria database"}, "values": {"sites": {"Mg": {"Vzz_1e21_V_per_m2": 1.58, "asymmetry": 0.0, "isotope": "25Mg", "quadrupole_coupling_size_MHz": 7.58, "highest_NQR_line_MHz": 2.27}, "Ni1": {"Vzz_1e21_V_per_m2": -3.12, "asymmetry": 0.0, "isotope": "61Ni", "quadrupole_coupling_size_MHz": 12.2, "highest_NQR_line_MHz": 6.11}, "Ni2": {"Vzz_1e21_V_per_m2": 1.94, "asymmetry": 0.0, "isotope": "61Ni", "quadrupole_coupling_size_MHz": 7.59, "highest_NQR_line_MHz": 3.79}, "Ni3": {"Vzz_1e21_V_per_m2": -3.18, "asymmetry": 0.03, "isotope": "61Ni", "quadrupole_coupling_size_MHz": 12.5, "highest_NQR_line_MHz": 6.23}, "In": {"Vzz_1e21_V_per_m2": 4.56, "asymmetry": 0.0, "Vzz_axis": "along c", "isotope": "115In", "quadrupole_coupling_size_MHz": 85.1, "highest_NQR_line_MHz": 14.2}}}, "ground_state": {"method": "r²SCAN", "program": "our DFT code", "energy_above_hull_meV_per_atom": 91, "magnetic_order": "ferromagnetic"}, "notes_on_the_results": {"notes": ["By Löwdin's projections, In's p orbital along the axis of Vzz holds 0.84 electrons, and the two across it 0.82 each on average. These counts move charge from anions to cations, so they compare only between sites with like neighbours, and to about 0.03 electron. In our tests an imbalance of under 0.2 electron followed the gradient poorly.", "The gradient at Ni1, Ni2 and Ni3 is less sure than the known error says. In our repeats of gradients over 0.3 × 10²¹ V/m² that passed our other checks, our DFT code's and VASP's sizes differed by over a quarter at 17 of 48 sites of Ni and 12 of 44 of Ir, against 4% of all others.", "At Mg, Ni1, Ni2 and Ni3, a coarser mesh of k-points may change the gradient by up to a quarter, or by 0.04 × 10²¹ V/m² where it is small."]}, "run_times": {"this_property": ["Our DFT code, r²SCAN single point with electric field gradients, 2 runs (12 atoms, spin-polarised): 33 s (1,323 k-points) and 65 s (784 k-points) on 16 vCPUs.", "Our DFT code, r²SCAN single point (12 atoms, 784 k-points, spin-polarised): 71 s on 16 vCPUs (Intel Xeon).", "Together these used 45 vCPU-minutes."]}}